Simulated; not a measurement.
{"formula": "Mg2B2O5", "space_group": "P-1", "property": "Seebeck coefficient against doping and temperature", "of": {"carriers": "electrons"}, "method": {"name": "Boltzmann equation at a constant relaxation time, on r²SCAN's bands with spin–orbit coupling", "program": "The DFT code and BoltzTraP2 26.3.1", "known_error": "In our only tests with gaps over 1 eV in r²SCAN, on three oxides and TiCoSb, whose gaps reach 2.2 eV, it fell short of all 14 measured coefficients, typically by a third. Our checks add no k-points between the lines that a note describes, so a value can occasionally be off by several times what they show, above all where many bands cross near an edge, as in a supercell."}, "notes": ["Each mass is that of one parabolic band with as many electrons and the same conductivity or Seebeck coefficient.", "The values without an axis are for grains of all orientations side by side. In so low a symmetry the axes are the conductivity's principal ones, which are found anew at each doping and temperature.", "While one sign of carrier conducts, the coefficient depends on how the relaxation time changes with energy, and not on its length. The second set of values has scattering in proportion to the density of states, which in doped crystals missed measurements by more, nearly always falling short, and sometimes had the wrong sign.", "The highest power factor is sought among the dopings of 10¹⁷ to 10²¹ per cm³ that give the coefficient the carriers' own sign, and leave the Fermi level within 0.5 eV of the gap.", "Doping only moves the Fermi level in the static crystal's bands, which is crude at 10²¹ per cm³. Phonon drag and polarons are left out, and whether the crystal can be so doped or so heated isn't calculated.", "The remaining notes are on the crystal's structure and ground state.", "The gap in r²SCAN is typically 20 to 30% too narrow, by our tests."], "caution": "Some of these results are doubtful; see the notes after them.", "structure": {"cell": {"a": 3.111, "b": 6.162, "c": 9.202, "alpha": 104.43, "beta": 90.26, "gamma": 92.08}, "sites": [["Mg", "2i", 0.2313, 0.2098, 0.3543], ["Mg", "2i", 0.2657, 0.6271, 0.8973], ["B", "2i", 0.1644, 0.1205, 0.8308], ["B", "2i", 0.1995, 0.6817, 0.3569], ["O", "2i", 0.0632, 0.8618, 0.3001], ["O", "2i", 0.2357, 0.3042, 0.9466], ["O", "2i", 0.2416, 0.4775, 0.2583], ["O", "2i", 0.2708, 0.7249, 0.5053], ["O", "2i", 0.2771, 0.9069, 0.8197]], "relaxed_in": "r²SCAN", "starting_structure": "a measured one from the Crystallography Open Database"}, "values": {"net_doping_per_cm3": [1e+18, 1e+19, 1e+20, 1e+21], "seebeck_coefficient_microvolt_per_K": {"300 K": [-401, -211, -67, null], "600 K": [-491, -296, -122, null], "900 K": [-545, -348, -164, null]}, "seebeck_coefficient_with_scattering_by_density_of_states_microvolt_per_K": {"300 K": [-357, -170, -44, null], "600 K": [-445, -251, -87, null], "900 K": [-496, -300, -122, null]}, "seebeck_coefficient_by_axis_microvolt_per_K": {"best conducting": {"300 K": [-402, -211, -68, null], "600 K": [-492, -297, -123, null], "900 K": [-546, -349, -166, null]}, "second": {"300 K": [-401, -210, -67, null], "600 K": [-491, -295, -122, null], "900 K": [-544, -347, -163, null]}, "third": {"300 K": [-401, -210, -66, null], "600 K": [-490, -295, -121, null], "900 K": [-543, -346, -162, null]}}, "conductivity_over_relaxation_time_1e18_per_ohm_m_s": {"300 K": [0.058, 0.58, 5.6, null], "600 K": [0.057, 0.57, 5.5, null], "900 K": [0.056, 0.55, 5.4, null]}, "conductivity_over_relaxation_time_by_axis_1e18_per_ohm_m_s": {"best conducting": {"300 K": [0.074, 0.74, 7.2, null], "600 K": [0.073, 0.73, 7.1, null], "900 K": [0.072, 0.72, 7.0, null]}, "second": {"300 K": [0.053, 0.53, 5.1, null], "600 K": [0.052, 0.51, 5.0, null], "900 K": [0.05, 0.5, 4.9, null]}, "third": {"300 K": [0.047, 0.47, 4.5, null], "600 K": [0.046, 0.46, 4.4, null], "900 K": [0.044, 0.44, 4.3, null]}}, "fermi_level_above_the_conduction_band_bottom_eV": {"300 K": [-0.06, 0.01, 0.15, null], "600 K": [-0.17, -0.04, 0.14, null], "900 K": [-0.3, -0.11, 0.11, null]}, "conductivity_mass_in_electron_masses": {"300 K": [0.49, 0.49, 0.5, null], "600 K": [0.5, 0.5, 0.51, null], "900 K": [0.51, 0.51, 0.52, null]}, "seebeck_mass_in_electron_masses": {"300 K": [0.49, 0.49, 0.49, null], "600 K": [0.49, 0.49, 0.5, null], "900 K": [0.5, 0.5, 0.5, null]}, "highest_power_factor_over_relaxation_time_1e10_W_per_m_K2_s": {"300 K": 3.0, "600 K": 8.3, "900 K": 15}, "doping_at_that_power_factor_per_cm3": {"300 K": 3e+19, "600 K": 9e+19, "900 K": 2e+20}, "seebeck_coefficient_at_that_power_factor_microvolt_per_K": {"300 K": -128, "600 K": -132, "900 K": -135}, "gap_of_these_bands_eV": 6.04}, "ground_state": {"method": "r²SCAN", "program": "dft", "energy_above_hull_meV_per_atom": 0, "magnetic_order": "none"}, "notes_on_the_results": {"notes": ["The bands have a gap of 6.04 eV, against a gap of 6.04 eV without spin–orbit coupling.", "Within 0.3 eV of their bottom, the conduction bands have minima at Γ (one valley).", "The sums count the calculated bands' states within 1.2 eV of the band edges, with BoltzTraP2's limit on the Fermi function's argument (fd._FD_XMAX) set to 60. For the second set, our script finds the mean squared velocity at each energy in bins of 0.005 meV, on up to eight randomly shifted k-meshes.", "BoltzTraP2 interpolated the bands from 1,924 k-points that symmetry leaves distinct, and misses further points near the edges by about 1 meV. The crystal's lattice planes lie up to 8.9 Å apart, so each k-point near a band edge was put on a line of 16 across the zone, at right angles to those planes. As a check, the sums were repeated with lines of half as many, and with a Fourier series that is smoother from one line to the next, each time with other random shifts. That changes the given tables of Seebeck coefficients and conductivities by 1% or less, with a coefficient's size taken as at least 86 μV/K and at most 500.", "A null Seebeck coefficient at one doping is where the Fermi level would lie over 0.5 eV beyond the gap, which wasn't calculated."]}, "run_times": {"this_property": ["r²SCAN+SOC single point with band energies, 10 runs (18 atoms, 60 k-points): from 21 s (bands at 62 k-points) to 98 s (bands at 238 k-points) on 16 vCPUs, summing to 9.3 min.", "BoltzTraP2, band interpolation and Boltzmann transport, 3 runs (18 atoms, 11 bands): from 40 s (964 irreducible k-points) to 62 s (1,924 irreducible k-points) on 4 vCPUs (AMD EPYC), summing to 2.4 min.", "BoltzTraP2, band interpolation and search for valleys (18 atoms, 11 bands, 267 irreducible k-points): 4 s on 4 vCPUs (Intel Xeon).", "Together these used 2.7 vCPU-hours."]}}